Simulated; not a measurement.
{"formula": "Zn3In2S6", "space_group": "P3m1", "property": "surface energy and band edges", "of": {"face": "(0 1 -1 1)", "terminations": ["half a plane of S, with S at 0.51 Å and Zn at 0.96 Å beneath it as cut", "half a plane of S, with In at 0.46 Å beneath it as cut"]}, "method": {"name": "r²SCAN+rVV10 on a slab", "program": "dft"}, "notes": ["The cut leaves half of one plane on each side, and a face that ends in a whole plane can have very different values.", "The cut breaks 4.9 In–S (2.45 to 2.67 Å) and 4.9 Zn–S (2.31 to 2.38 Å) bonds per nm², for the two new faces together.", "The slab's two sides differ, so its energy and stress are their means, and any pair of numbers is in the order of the terminations.", "The slab is bare and stoichiometric. A learned potential (PET-OMat) chose its cut."], "caution": "Some of these results are doubtful; see the notes after them.", "values": {"mean_surface_energy_J_per_m2": null, "ionisation_energy_eV": null, "electron_affinity_eV": null}, "structure": {"cell": {"a": 3.859, "c": 18.157}, "sites": [["Zn", "1a", 0, 0, 0], ["Zn", "1a", 0, 0, 0.4221], ["Zn", "1b", "1/3", "2/3", 0.5892], ["In", "1b", "1/3", "2/3", 0.1845], ["In", "1c", "2/3", "1/3", 0.7957], ["S", "1a", 0, 0, 0.2401], ["S", "1a", 0, 0, 0.556], ["S", "1a", 0, 0, 0.8764], ["S", "1b", "1/3", "2/3", 0.0461], ["S", "1b", "1/3", "2/3", 0.3847], ["S", "1b", "1/3", "2/3", 0.7232]], "relaxed_in": "r²SCAN+rVV10", "starting_structure": "a calculated one from the Materials Project", "slab": {"atoms": 132, "thickness_A": 19.7, "surface_cell": {"a": 7.72, "b": 18.56, "gamma": 96.0}}}, "ground_state": {"method": "r²SCAN+rVV10", "program": "dft", "energy_above_hull_meV_per_atom": 78, "magnetic_order": "none"}, "notes_on_the_results": {"notes": ["As cut, the slab seems to have an electric field inside, from a polar cut or from charge that passes between its sides, and it wasn't relaxed. Another termination of this face needn't have one. Such a field tilts a slab's levels, and makes its energy depend on its thickness. So its figures are unreliable, and none is given as a value.", "The remaining notes are on the crystal's structure and ground state.", "In r²SCAN+rVV10, a gap as narrow as this crystal's is often half the real one, or less."], "on_the_method": {"known_error": "None applies, since it gives no value."}}, "run_times": {"this_property": ["The learned potential PET-OMat, first guess at the structure, which DFT may not use (11 atoms): 9 s on 4 vCPUs (AMD EPYC).", "The learned potential PET-OMat, screening and relaxations of candidate slabs, 6 runs (at most 128 atoms): from 60 s (1 face) to 4.2 min (14 faces) on 16 vCPUs, summing to 13 min.", "r²SCAN+rVV10 single point, 36 runs: from 9 s (22 atoms, 64 k-points, cell with vacuum) to 14 min (132 atoms, 21 k-points, cell with vacuum) on 16 vCPUs (AMD EPYC), summing to 91 min.", "r²SCAN+rVV10 single point, 4 runs (11 atoms): from 9 s (128 k-points) to 41 s (176 k-points) on 4 vCPUs (AMD EPYC), summing to 1.9 min.", "r²SCAN+rVV10 relaxation in a fixed cell, 7 runs (cell with vacuum): from 59 s (66 atoms, 8 k-points, 5 steps) to 5.0 min (99 atoms, 8 k-points, 18 steps) on 16 vCPUs (AMD EPYC), summing to 20 min.", "r²SCAN+rVV10 single point with band energies, 3 runs (99 atoms, bands at 11 k-points, cell with vacuum): from 2.5 min (10 k-points) to 6.0 min (27 k-points) on 16 vCPUs (AMD EPYC), summing to 12 min.", "r²SCAN+rVV10 single point with band energies, 2 runs (11 atoms, bands at 1 k-point): 10 s (98 k-points) and 10 s (144 k-points) on 4 vCPUs (AMD EPYC).", "HSE06 single point with band energies (11 atoms, 98 k-points, bands at 1 k-point): 70 s on 16 vCPUs (Intel Xeon).", "HSE06 single point (66 atoms, 6 k-points, cell with vacuum): 9.0 min on 16 vCPUs (AMD EPYC).", "Together these used 39 vCPU-hours.", "These runs were for 10 cuts of its faces together."]}}